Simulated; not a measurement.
{"formula": "Fe2CrGa", "space_group": "Fm-3m", "property": "optical response and colour of a metal", "method": {"name": "r²SCAN", "program": "dft", "known_error": "In our tests on 21 metals, its reflectance near 633 nm missed the measured one by 4 percentage points in the median, but by 19 to 28 in copper, TiN and AuAl₂, and in an earlier test by 38 in VN."}, "notes": ["The spectrum is that of independent particles, without local fields or spin–orbit coupling. The free electrons' damping isn't calculated, but taken as 0.1 eV. The transitions between bands are smeared by 0.1 eV, and their lifetimes, which would smooth peaks and dips, are left out.", "A reflectance is a flat surface's at normal incidence, and the colour is that of its mirror reflection in daylight. They and ε are means over polarisations. The film is free-standing and has that mean ε, and the sunlight is AM1.5G. The sphere is far smaller than the wavelength, and a value for a range is a mean over photon energy. The dip is the lowest clear local minimum from 390 to 750 nm, and its place is only rough.", "These are the figures of the magnetic order that is given, and can change much with that order. The plasma energy and colour can be far off if the moments are false. Its magnetic order, with its orbitals, has less symmetry than the structure, and so adds to any difference between polarisations. Domains, or warmth, would average that part out.", "The lowest plasmon is taken as the first energy at which ε₁ rises through zero with an ε₂ under 2, or under 5 if that zero is sharp. The strongest peak of energy loss can lie far higher. Over 8 eV ε₁ often grazes zero, so the plasmon can be many eV wide, and another zero could have counted. Its energy hasn't been tested against measurement.", "The remaining notes are on the crystal's structure and ground state.", "r²SCAN puts the magnetic metals Cr, Fe and Co too low in energy beside many of their compounds, so one that has been made can seem unstable, most of all where that element is among its competing phases.", "r²SCAN can give a metal moments that are too large, or that the real one lacks, and can choose the wrong order."], "caution": "The crystal's structure or ground state is in some doubt; see the notes after the results.", "structure": {"cell": {"a": 5.802}, "sites": [["Fe", "8c", 0.25, 0.25, 0.25], ["Cr", "4a", 0, 0, 0], ["Ga", "4b", 0.5, 0.5, 0.5]], "relaxed_in": "r²SCAN", "starting_structure": "a calculated one from the Alexandria database"}, "values": {"unscreened_plasma_energy_of_free_electrons_eV": 3.37, "polarisation_of_plasmon_and_onset": "in the direction in which the crystal conducts best", "lowest_plasmon_eV": 16.4, "interband_onset_eV": null, "reflectance_percent": {"450 nm": 55, "550 nm": 55, "633 nm": 57, "650 nm": 57}, "permittivity_at_633_nm": {"ε1": 2.5, "ε2": 26}, "dip_in_reflectance": {"wavelength_nm": 520, "reflectance_percent": 52}, "interband_ε2": {"0.5 eV": 69, "0.75 eV": 55, "1 eV": 33, "1.25 eV": 32, "1.5 eV": 31, "2 eV": 26, "3 eV": 19, "5 eV": 7.8}, "colour_CIELAB": {"L*": 79, "a*": 3, "b*": 0, "C*": 3}, "sunlight_absorbed_by_an_opaque_piece_percent": 41, "daylight_through_a_10_nm_film_percent": 19, "width_of_hyperbolic_range_eV": null, "absorption_of_a_small_sphere_in_water_um2_per_um3": {"400 to 700 nm": 12, "700 to 1350 nm": 4.3}, "mean_interband_ε2_from_800_to_2500_nm": 42}, "ground_state": {"method": "r²SCAN", "program": "dft", "energy_above_hull_meV_per_atom": 189, "magnetic_order": "antiferromagnetic"}, "notes_on_the_results": {"notes": ["The free electrons' plasma energy is 3.37 eV (3.7 along b, 3.7 along a and 2.6 along c). The plasmon is given for light polarised in the direction in which the crystal conducts best. That polarisation's ε₁ first rises through zero at 1.16 eV, but with an ε₂ of 32 that is too damped to count as a plasmon. The lowest zero that is sharp, or has little loss, is the plasmon at 16.40 eV.", "For light polarised in the direction in which the crystal conducts best, the ε₂ of the transitions between bands is already over 1 at 0.3 eV, the lowest energy that is looked at, so no onset is given. A clear window, in which it stays under 1 just above the plasmon, is looked for only where the plasmon lies under 5 eV.", "At 633 nm, by axis, ε is −1.4 + 22i along a, −1.4 + 22i along b and 10 + 34i along c. Depending on the polarisation, the reflectance runs from 56 to 58%, a contrast of 2 points.", "The absorption of a small sphere of it in water has no strong, clear peak between 0.5 and 5 eV, but rises to 68 μm² per μm³ by 5 eV. The sphere's plasmon needs ε₁ near −3.5 and a small ε₂.", "From 0.3 eV, the lowest energy that is looked at, to 1.15 eV, ε₁ is negative for one polarisation and positive for another, and that is the widest of several such stretches. But to count as hyperbolic it has to be larger in size than ε₂ in both, and no such range is 0.05 eV wide. Within that stretch it comes nearest at 0.40 eV, where ε is −41 + 104i along a and 24 + 59i along c.", "The order of its spins splits polarisations that the structure makes alike, so its contrast between polarisations and any hyperbolic range may owe something to that order, and aren't given as values.", "The remaining notes are on the crystal's structure and ground state.", "In its magnetic order, a distortion strains the crystal by up to 2.3% and shifts atoms by up to 0.07 Å, which is averaged out in the structure that is given."]}, "run_times": {"this_property": ["r²SCAN single point with independent-particle optics (8 atoms, 864 k-points, 123 bands, k·p interpolation between the k-points, spin-polarised): 5.5 min on 4 vCPUs (Intel Xeon)."]}}